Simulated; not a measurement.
{"material": "amorphous SiO₂/largely crystalline HfO₂ with an oxide layer of 75% B and 25% Pm", "family": "dipole layers between amorphous silica and largely crystalline hafnia", "design": {"dopant": "B", "codopant": "Pm", "share": 25}, "added_cations_1e14_per_cm2": {"B": 5.44, "Pm": 1.81}, "method": "Learned potentials made this structure. NEP89 quenched the two films, and PET-MAD relaxed them, and then, with every mass set to 25 u, melted the middle of the stack at 5000 K, held it at 3200 K for 4.5 ps, cooled it to 1400 K in 9 ps and then to 100 K, and relaxed it. r²SCAN in our DFT code at 500 eV (PAW, Γ point, dipole correction) then relaxed it for up to 12 steps, towards 0.12 eV/Å. Atoms tagged 0 stayed where the potentials put them, and those tagged 2 moved as one body. The undoped stacks' and crystalline oxides' values were calculated beforehand in our DFT code, with the same PAW files. A threshold shift is the vacuum step of a blank, which is the same stack with a layer of HfO₂, less this stack's. The learned potential is poor for open 4f shells, so it melted La in place of Pm, and only the DFT relaxation tells the two apart. There Pm is trivalent, with its 4f electrons held in the core, so their levels are left out of the gap.", "check_against_measurements": "This method missed its check: for six elements, differences between mean shifts were 0.32 V off, where 0.25 was allowed and predicting no change gives 0.44. That supports a large change's direction, and not its size. The other quantities are unchecked. No measured shift was compared for B. No measured shift was compared for Pm.", "limits": "There is no silicon channel, gate metal or fixed charge, and the layer was put at the interface by hand. The potentials have no explicit long-range electrostatics. PET-MAD's energies favour large dipoles more than r²SCAN's do, so it probably exaggerates differences between layers. The slab's free faces can set its gap. The melt's height is fixed by an assumed volume for each oxide, which the added thickness mostly repeats.", "note": "This is one small glass. Its step scatters from glass to glass by 0.6 to 1.2 V, depending on the layer, so only the mean of many is a prediction. A state's shares are as our DFT code divides it among the atoms, and another division would give other shares.", "caution": "Some of these results are doubtful; see the notes after them.", "zero_of_the_shifts": "The blank only adds HfO₂ to HfO₂, which should shift nothing, yet its vacuum step lies 0.26 ± 0.05 V from that of the stack with no layer, for an unknown cause. So the zero of these shifts is unsure by about that much, and those from the blank were mostly more negative than the measured ones.", "threshold_shift_of_all_cells_V": {"mean": -0.311, "standard_error": 0.077, "cells": 128, "mean_from_the_stack_with_no_layer": -0.047}, "r2SCAN": {"vacuum_step_hafnia_less_silica_eV": -2.038, "slab_gap_eV": 3.812, "highest_filled_state_shares": {"Si": 0.01, "O": 0.92, "Hf": 0.02, "B": 0.0, "Pm": 0.04}, "lowest_empty_state_shares": {"Si": 0.0, "O": 0.4, "Hf": 0.6, "B": 0.0, "Pm": 0.0}, "threshold_shift_V": 0.494, "largest_force_left_eV_per_angstrom": 0.046, "dopants": {"B": {"effective_coordination_number": 3.07, "oxygen_bond_angstrom": 1.395, "share_of_its_oxygens_on_Si": 0.28, "share_of_its_oxygens_on_Hf": 0.61}, "Pm": {"effective_coordination_number": 5.09, "oxygen_bond_angstrom": 2.382, "share_of_its_oxygens_on_Si": 0.21, "share_of_its_oxygens_on_Hf": 0.71}}, "Si_O_Si_bridges": 44, "oxygens_on_one_Si": 8, "O_O_bonds": 0}, "structure_from_the_learned_potentials": {"cell_angstrom": [10.5, 10.5, 29.0], "elements": "Si O Si Si Si O O O O Si O O Si O O O O O Si O O Si O O Si Si O Si O Si O O O O Si O O Si O Si O O O Si Si O Si Si Si O Si O O O Si O O O O O O O O Si O O O O O Si O O Hf O Hf O O O O O O Hf O O O Hf Hf O Hf O O Hf Hf Hf O O Hf O Hf O O Hf Hf Hf O Hf O O O Hf O O Hf Hf Hf O O O O O O Hf O O Hf O O O O O O O O O O Hf O O Hf Hf O O O O O O O B O B B O Pm O B O O B Pm O O O B O", "tags": "00001001110001000001110011011001110110111000011011000011100110111100100022121212221221212222211121112112212222112212212112211122222111111211111111111111111111111111", "positions_angstrom": [[8.664, 9.329, 6.353], [10.185, 8.838, 6.292], [7.684, 6.596, 6.206], [7.259, 2.282, 8.632], [6.59, 9.042, 11.148], [2.057, 10.131, 6.274], [5.978, 1.662, 7.839], [2.637, 5.519, 11.849], [5.159, 5.458, 13.111], [2.782, 2.378, 9.171], [9.453, 3.037, 5.36], [3.985, 9.291, 7.75], [4.941, 5.082, 6.38], [9.81, 0.89, 11.515], [10.035, 4.465, 7.609], [1.264, 8.725, 8.338], [8.048, 9.364, 7.873], [1.68, 3.224, 8.406], [7.469, 8.053, 8.673], [5.314, 3.238, 15.58], [3.225, 7.862, 9.774], [0.652, 0.032, 11.917], [6.226, 5.941, 5.863], [8.746, 0.332, 5.743], [5.238, 4.306, 9.266], [4.094, 4.804, 12.03], [8.416, 2.32, 7.517], [8.168, 1.19, 11.527], [4.203, 3.084, 9.305], [5.539, 1.998, 6.293], [4.389, 0.881, 6.022], [0.924, 7.25, 10.806], [0.132, 9.413, 12.959], [7.762, 1.533, 9.966], [3.386, 0.126, 7.064], [2.163, 2.188, 10.634], [0.618, 4.849, 10.104], [2.026, 5.938, 6.227], [7.298, 10.319, 11.848], [5.794, 6.973, 13.431], [6.756, 3.763, 9.125], [6.88, 1.986, 5.37], [7.811, 8.13, 5.605], [4.512, 8.522, 9.051], [0.859, 4.606, 8.523], [7.774, 2.339, 12.599], [2.325, 2.389, 12.221], [1.22, 8.806, 6.717], [1.076, 5.736, 11.398], [4.951, 5.054, 10.664], [9.922, 4.499, 5.98], [8.8, 5.603, 5.584], [1.813, 5.718, 7.828], [5.887, 7.891, 8.532], [9.957, 9.598, 14.419], [8.163, 5.041, 16.666], [6.193, 7.838, 12.147], [4.932, 5.23, 7.983], [3.539, 5.602, 5.761], [1.367, 9.777, 10.666], [1.855, 0.89, 12.688], [0.9, 5.006, 5.463], [5.245, 9.428, 10.281], [1.664, 8.387, 9.883], [7.763, 8.318, 10.222], [8.638, 8.614, 14.395], [4.967, 3.49, 6.069], [1.839, 7.519, 5.974], [9.488, 0.626, 14.7], [8.409, 1.913, 5.946], [7.998, 6.759, 7.821], [3.024, 1.074, 8.307], [6.198, 5.278, 22.115], [7.309, 3.528, 21.824], [4.3, 0.046, 19.628], [10.03, 0.026, 21.627], [0.593, 5.302, 19.949], [7.64, 1.779, 23.638], [10.178, 6.182, 17.511], [4.831, 1.776, 23.59], [10.03, 3.521, 21.622], [3.533, 0.025, 23.213], [0.657, 9.35, 15.494], [2.061, 0.025, 21.821], [7.311, 0.03, 21.825], [10.06, 1.956, 16.012], [0.946, 1.775, 22.104], [8.06, 10.439, 18.072], [0.948, 8.775, 22.106], [2.389, 8.776, 23.636], [2.388, 1.778, 23.629], [8.785, 3.525, 23.211], [0.947, 5.274, 22.104], [9.99, 3.606, 19.521], [8.599, 2.01, 19.462], [8.156, 2.308, 16.526], [6.198, 8.78, 22.113], [5.511, 0.278, 18.063], [9.688, 7.004, 19.453], [3.329, 5.175, 19.458], [4.782, 0.028, 21.63], [4.136, 7.982, 16.116], [1.818, 1.556, 18.132], [8.785, 0.028, 23.213], [7.642, 5.276, 23.64], [9.631, 0.097, 19.465], [10.083, 1.776, 23.583], [4.832, 5.277, 23.589], [2.06, 7.025, 21.822], [6.195, 1.779, 22.114], [0.527, 3.221, 17.682], [2.972, 9.565, 15.869], [3.534, 7.024, 23.214], [3.531, 3.525, 23.213], [6.824, 8.87, 18.169], [10.028, 7.024, 21.623], [4.831, 8.775, 23.586], [2.706, 7.697, 18.258], [2.388, 5.275, 23.635], [5.99, 8.69, 16.466], [3.304, 1.863, 19.605], [8.787, 7.026, 23.214], [7.641, 8.782, 23.64], [0.672, 1.78, 19.947], [4.49, 3.528, 19.558], [10.466, 0.67, 17.742], [4.78, 7.026, 21.63], [10.083, 5.274, 23.579], [4.78, 3.526, 21.631], [2.06, 3.527, 21.818], [10.083, 8.771, 23.582], [8.56, 5.086, 19.502], [0.843, 8.657, 19.663], [5.753, 8.776, 19.899], [3.246, 8.775, 20.2], [4.228, 6.993, 19.618], [3.273, 6.219, 15.988], [7.31, 7.029, 21.83], [7.042, 1.659, 18.191], [6.951, 5.49, 18.284], [2.482, 10.167, 18.556], [8.822, 8.793, 19.85], [1.624, 1.051, 16.018], [5.354, 6.77, 17.981], [7.236, 6.601, 14.214], [5.861, 5.216, 20.02], [3.754, 3.223, 12.415], [9.204, 5.95, 16.547], [9.325, 6.642, 15.372], [8.372, 7.302, 14.644], [1.77, 10.147, 15.77], [4.732, 7.783, 14.26], [1.977, 5.397, 17.434], [5.845, 3.578, 17.888], [4.819, 3.324, 16.789], [1.255, 3.301, 12.984], [3.583, 3.203, 17.408], [2.218, 8.788, 19.136], [7.353, 3.607, 14.448], [0.101, 5.296, 12.69], [7.975, 7.206, 18.193], [5.9, 1.887, 19.989], [0.252, 4.098, 13.434], [10.014, 3.663, 14.538]]}, "structure_after_r2SCAN": {"cell_angstrom": [10.5, 10.5, 29.0], "elements": "Si O Si Si Si O O O O Si O O Si O O O O O Si O O Si O O Si Si O Si O Si O O O O Si O O Si O Si O O O Si Si O Si Si Si O Si O O O Si O O O O O O O O Si O O O O O Si O O Hf O Hf O O O O O O Hf O O O Hf Hf O Hf O O Hf Hf Hf O O Hf O Hf O O Hf Hf Hf O Hf O O O Hf O O Hf Hf Hf O O O O O O Hf O O Hf O O O O O O O O O O Hf O O Hf Hf O O O O O O O B O B B O Pm O B O O B Pm O O O B O", "tags": "00001001110001000001110011011001110110111000011011000011100110111100100022121212221221212222211121112112212222112212212112211122222111111211111111111111111111111111", "positions_angstrom": [[8.664, 9.329, 6.353], [10.185, 8.838, 6.292], [7.684, 6.596, 6.206], [7.259, 2.282, 8.632], [6.592, 9.064, 11.108], [2.057, 10.131, 6.274], [5.978, 1.662, 7.839], [2.606, 5.544, 11.813], [5.125, 5.411, 13.056], [2.773, 2.372, 9.17], [9.453, 3.037, 5.36], [3.985, 9.291, 7.75], [4.941, 5.082, 6.38], [9.77, 0.924, 11.486], [10.035, 4.465, 7.609], [1.264, 8.725, 8.338], [8.048, 9.364, 7.873], [1.68, 3.224, 8.406], [7.469, 8.053, 8.673], [5.109, 3.342, 15.242], [3.228, 7.882, 9.791], [0.597, 0.042, 11.866], [6.226, 5.941, 5.863], [8.746, 0.332, 5.743], [5.228, 4.29, 9.254], [4.03, 4.778, 11.986], [8.416, 2.32, 7.517], [8.127, 1.21, 11.514], [4.197, 3.068, 9.305], [5.539, 1.998, 6.293], [4.389, 0.881, 6.022], [0.903, 7.284, 10.766], [0.055, 9.369, 12.843], [7.742, 1.506, 9.946], [3.386, 0.126, 7.064], [2.124, 2.169, 10.619], [0.599, 4.858, 10.088], [2.026, 5.938, 6.227], [7.28, 10.325, 11.849], [5.671, 6.974, 13.285], [6.753, 3.76, 9.128], [6.88, 1.986, 5.37], [7.811, 8.13, 5.605], [4.512, 8.522, 9.051], [0.859, 4.606, 8.523], [7.688, 2.392, 12.525], [2.243, 2.392, 12.203], [1.22, 8.806, 6.717], [1.053, 5.778, 11.349], [4.916, 5.042, 10.644], [9.922, 4.499, 5.98], [8.8, 5.603, 5.584], [1.813, 5.718, 7.828], [5.887, 7.891, 8.532], [9.792, 9.59, 14.249], [7.997, 5.103, 16.375], [6.178, 7.795, 12.021], [4.932, 5.23, 7.983], [3.539, 5.602, 5.761], [1.365, 9.816, 10.633], [1.758, 0.904, 12.687], [0.9, 5.006, 5.463], [5.251, 9.464, 10.248], [1.67, 8.417, 9.875], [7.785, 8.349, 10.209], [8.461, 8.627, 14.23], [4.967, 3.49, 6.069], [1.839, 7.519, 5.974], [9.309, 0.625, 14.427], [8.409, 1.913, 5.946], [7.998, 6.759, 7.821], [3.024, 1.074, 8.307], [5.93, 5.451, 21.735], [7.042, 3.701, 21.445], [4.047, 0.201, 19.252], [9.763, 0.199, 21.247], [0.364, 5.461, 19.588], [7.372, 1.952, 23.259], [10.004, 6.235, 17.213], [4.563, 1.948, 23.211], [9.762, 3.694, 21.243], [3.266, 0.198, 22.834], [0.425, 9.395, 15.4], [1.794, 0.198, 21.442], [7.043, 0.203, 21.445], [9.812, 2.023, 15.666], [0.678, 1.948, 21.724], [7.788, 10.602, 17.723], [0.68, 8.948, 21.727], [2.122, 8.949, 23.256], [2.121, 1.951, 23.25], [8.518, 3.698, 22.832], [0.68, 5.447, 21.725], [9.742, 3.781, 19.141], [8.327, 2.225, 19.04], [7.883, 2.406, 16.1], [5.931, 8.952, 21.733], [5.244, 0.434, 17.682], [9.455, 7.18, 19.086], [3.092, 5.334, 19.091], [4.514, 0.201, 21.251], [3.904, 8.035, 15.802], [1.579, 1.717, 17.783], [8.517, 0.201, 22.834], [7.374, 5.45, 23.261], [9.34, 0.282, 19.104], [9.816, 1.949, 23.203], [4.564, 5.45, 23.21], [1.792, 7.198, 21.443], [5.928, 1.952, 21.734], [0.335, 3.395, 17.333], [2.764, 9.634, 15.52], [3.266, 7.198, 22.835], [3.264, 3.698, 22.834], [6.568, 9.01, 17.768], [9.761, 7.197, 21.243], [4.564, 8.948, 23.206], [2.443, 7.823, 17.919], [2.121, 5.448, 23.256], [5.746, 8.851, 16.073], [3.055, 2.027, 19.237], [8.52, 7.199, 22.835], [7.374, 8.955, 23.26], [0.399, 1.959, 19.588], [4.256, 3.686, 19.178], [10.204, 0.841, 17.41], [4.513, 7.199, 21.25], [9.816, 5.447, 23.2], [4.513, 3.699, 21.251], [1.793, 3.7, 21.438], [9.816, 8.944, 23.203], [8.31, 5.285, 19.184], [0.601, 8.804, 19.318], [5.503, 8.944, 19.52], [2.998, 8.935, 19.848], [3.983, 7.162, 19.25], [3.085, 6.252, 15.745], [7.042, 7.202, 21.45], [6.772, 1.813, 17.779], [6.74, 5.661, 17.938], [2.216, 10.313, 18.202], [8.573, 8.954, 19.47], [1.418, 1.122, 15.733], [5.147, 6.979, 17.624], [7.074, 6.609, 14.125], [5.609, 5.402, 19.645], [3.675, 3.218, 12.394], [9.067, 5.969, 16.231], [9.253, 6.608, 15.036], [8.244, 7.305, 14.432], [1.56, 10.213, 15.532], [4.502, 7.778, 13.956], [1.752, 5.504, 17.2], [5.62, 3.777, 17.523], [4.589, 3.501, 16.427], [1.167, 3.338, 12.923], [3.354, 3.399, 17.054], [1.965, 8.939, 18.787], [7.154, 3.746, 14.232], [0.043, 5.356, 12.598], [7.775, 7.366, 17.768], [5.644, 2.047, 19.602], [0.135, 4.144, 13.288], [9.808, 3.714, 14.318]]}, "notes_on_the_results": {"known_limit": "Where our DFT code holds a lanthanide's 4f shell in the core, it uses pslibrary's PAW files with an added f projector. That projector was set by agreement with VASP, so a repeat in VASP isn't wholly independent. "}, "run_times": ["melt and quench of 2 cells with the learned potential PET-MAD, 64 runs (164 atoms): 3,337 to 7,454 s each on 4 vCPUs (AMD EPYC).", "r²SCAN relaxation in our DFT code, 128 runs (164 atoms): 127 to 736 s each on 16 vCPUs (AMD EPYC, Intel Xeon).", "HSE06 single point in our DFT code, 4 runs (164 atoms): 388 to 731 s each on 16 vCPUs (AMD EPYC, Intel Xeon)."]}